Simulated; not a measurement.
{"defect": "Nb in place of Hf", "place": "2.6 Å from the electrode's outer plane at interface 1", "stack": "amorphous HfO₂ and amorphous SiO₂ between TiN(001) electrodes with 1.7 more O per nm²", "series": ["Nb in place of the oxide's cation, in a stack of amorphous HfO₂ and amorphous SiO₂ between TiN(001) electrodes with 1.7 more O per nm², by its depth", "Impurities in place of the oxide's cation at interface 1, in a stack of amorphous HfO₂ and amorphous SiO₂ between TiN(001) electrodes with 1.7 more O per nm², by the element"], "model": "The clean cell has 311 atoms and an area of 116 Å², with sides of 10.8 and 10.8 Å. It repeats the electrode and the oxide with no vacuum, so it's a shorted capacitor with two interfaces, whose outer planes of metal are 23.0 Å apart. The amorphous HfO₂ lies at interface 1 and reaches 12.2 Å from it, and the amorphous SiO₂ at interface 2. The electrode is 5 atomic planes of rock-salt TiN(001). It has r²SCAN's lattice. The oxide has 2 O atoms beyond its formula for each interface. So thin a glass lies partly in layers along the electrodes. The clean stack has fields of its own, which a charged defect feels: its bands fall towards the boundary between the oxides from both sides, by about 1.2 eV through the SiO₂. The learned potential PET-MAD melted the oxide and cooled it over 19 ps to its bulk's density, with springs that kept the electrode whole, the silica fully bonded and the layers from mixing. r²SCAN took the lowest of 3 such stacks, tried 56 local disturbances on it (none of the last round lowered it by over 0.06 eV), and relaxed its atoms and period. It is one model, and a real interface has many structures. A barrier comes from a straight line through the oxide's inner potentials, extended towards the metal, though in a glass they can bend. ", "method": "Plane-wave PAW DFT, with waves that fade out about a cutoff of 510 eV and end at 561, a shifted 2×2×1 k-mesh and 0.2 eV of Gaussian smearing, extrapolated to none. The meta-GGA r²SCAN relaxed all the atoms. The screened hybrid HSE06, the meta-GGA LAK and the GGA PBEsol are single points on its structures. Each functional's last run had a search for lower electronic states, and a free spin unless a note says otherwise. A hybrid gives the oxide the widest gap of these, and is the least suited to the metal. The learned potential PET-MAD relaxed 14 starts at this site. r²SCAN relaxed 3 of the resulting forms. Before r²SCAN's lowest form was chosen, another learned potential relaxed 64 distortions of the best so far, which gave no new form to try. The lattice is the clean stack's. Every formation energy includes r²SCAN's step to a 4×4×1 mesh, which is +0.00 eV. The oxide's band edges are its bulk's in the same functional, lined up by the potential at its inner atoms. A glass's lie in the tails of its bands. The cell is neutral, so any charge on the defect comes from the electrodes, whose Fermi level sets it. Every value is for this cell's 8.6 × 10¹³ defects per cm², with no correction to a lone defect. Inside the oxide that density favours smaller charges, lowers a positive defect's levels and raises a negative one's. No value has vibrations or temperature.", "known_errors": "Against 10 measured barriers for electrons, in stacks with stoichiometric interfaces, HSE06 was 1.34 eV off on average (42% of their size), mostly too low. That failed our check, as it did no better between like cases than predicting no change. Against 8 measured barriers for electrons, in stacks with oxidised interfaces, HSE06 was 0.80 eV off on average (25% of their size), mostly too low. That failed our check, as it did no better between like cases than predicting no change. A defect's shift of the barrier had the measured sign in 9 of 9 cases in HSE06, as a median over sites, though 7 of those medians were under 0.1 eV. No formation energy or size of a shift was checked. Where this model's barriers differ from a real gate's, a defect inside the oxide can take another charge there, and its energy differs by about its charge times that. In r²SCAN, doubling the cell's area (at one k-point) lowered the formation energies of charged defects inside the oxide by 0.07 to 0.21 eV in HfO₂ (four cases, averaging 3.5% of their mean size) and by 0.4 to 0.5 eV in SiO₂ (three, 23%). It moved two in amorphous Al₂O₃ by −0.1 and +0.7 eV, the second of which had rebuilt the small cell's glass, and two at an interface by up to 0.06 eV. A harder search, from other random starts, agreed within 0.02 eV in 22 of 23 sampled cases, and lowered one O vacancy in a glass by 1.4 eV (23%). Both used only PET-MAD. Further starts from another learned potential lowered 5 of 50 cases by over 0.1 eV, by a median of 0.4 eV (19%) and up to 4.8, and the method says whether this case had those. No search annealed, so a lower form can still be missed, above all in a glass.", "conventions": "A formation energy exchanges atoms with bcc Nb and hcp Hf. A solid element has its r²SCAN structure and no spin, and a hybrid's energy for a metal is a doubtful zero. Edges and peaks count from the Fermi level, and the near atoms' places from the defect, with z rising through the oxide from interface 1 to 2. The barrier runs from the Fermi level to the oxide's conduction edge. The bands' shift fades towards a far electrode because the two are shorted. The barrier's shift follows that of the bands back to the nearer interface, and a positive one raises the electrode's effective work function. A peak is one in the density of Kohn–Sham states on the oxide's atoms near the defect, between −5 and +2.8 eV, and isn't a charge transition level. An orbital of both spins that lay wholly on those atoms would count as two states.", "the_site_in_the_clean_stack_in_r²SCAN": [{"atom": "Hf140", "bonds_angstrom": ["O 2.00", "O 2.03", "O 2.13", "O 2.14", "O 2.18", "O 2.18", "N 2.54"], "bader_charge": 2.63}], "formation_energy_eV": {"HSE06": 2.78, "LAK": 2.66, "r²SCAN": 2.88, "PBEsol": 2.78}, "shift_of_that_barrier_eV": {"HSE06": 0.01, "LAK": 0.01, "r²SCAN": 0.01, "PBEsol": -0.02}, "agreement_of_the_functionals": {"formation_energy": "the same sign in all, with a spread of 0.22 eV, or 8% of its mean size", "shift_of_the_barrier": "within 0.02 eV of zero in all, with a spread of 0.03 eV"}, "relaxed_structure": {"r²SCAN": {"bonds_angstrom": {"Nb312": {"O166": 1.92, "O219": 2.01, "O217": 2.1, "O213": 2.12, "O165": 2.16, "O233": 2.2, "N112": 2.55}}, "largest_move_of_a_host_atom_angstrom": {"within 5 Å": 0.09, "beyond": 0.08}, "near_atoms_angstrom": {"Nb312": [0.0, 0.0, 0.0], "O166": [0.0, 1.6], "O219": [0.39, -1.88, -0.6], "O217": [-0.5, 1.98, -0.48], "O213": [1.87, 0.83, -0.54], "O165": [-2.04, -0.35, -0.61], "O233": [1.54, -0.72, 1.4], "N112": [-0.06, 0.05, -2.55], "Hf156": [1.24, 2.8, 0.31], "Hf199": [2.34, -2.03, -0.05], "Hf195": [-2.64, -1.73, 0.91], "Hf205": [-2.82, 1.71, -0.2], "Ti116": [1.95, 0.5, -2.67], "Ti123": [0.32, -2.08, -2.64], "Ti124": [-2.16, -0.41, -2.67], "Ti117": [-0.48, 2.17, -2.67], "O141": [1.65, 2.11, 2.39]}}}, "electrons": {"HSE06": {"oxide_edges_nearest_the_defect_in_the_clean_stack_eV": {"valence": -4.2}, "those_edges_as_the_layer_of_defects_shifts_them_eV": {"valence": -4.2, "conduction": 1.36}, "peaks_that_it_adds_in_that_gap": [{"eV": -1.3, "state": "filled", "states_on_the_near_atoms": 0.8, "mostly_on": ["Nb312"]}, {"eV": 1.21, "state": "empty", "states_on_the_near_atoms": 1.5, "mostly_on": ["Nb312"]}], "bader_electrons_gained_by_the_electrode": -0.03, "bader_charges": {"Nb312": 2.48, "O166": -1.28, "O219": -1.3, "O217": -1.37, "O213": -1.4, "O165": -1.37, "O233": -1.33}, "their_changes_from_the_clean_stack": {"O166": 0.07, "O219": 0.04, "O217": 0.03, "O213": 0.02, "O165": 0.03, "O233": 0.03}, "spin_on_the_near_atoms_muB": 0.88, "shift_of_the_oxide's_bands_eV_by_distance_from_that_interface": {"5 Å": 0.01, "8 Å": 0.01, "11 Å": 0.02, "15 Å": 0.01, "19 Å": 0.01}}, "LAK": {"oxide_edges_nearest_the_defect_in_the_clean_stack_eV": {"valence": -3.51}, "those_edges_as_the_layer_of_defects_shifts_them_eV": {"valence": -3.5}, "peaks_that_it_adds_in_that_gap": [{"eV": -0.81, "state": "filled", "states_on_the_near_atoms": 0.8, "mostly_on": ["Nb312"]}, {"eV": 0.82, "state": "empty", "states_on_the_near_atoms": 1.7, "mostly_on": ["Nb312"]}], "bader_electrons_gained_by_the_electrode": -0.02, "bader_charges": {"Nb312": 2.48, "O166": -1.28, "O219": -1.3, "O217": -1.37, "O213": -1.4, "O165": -1.36, "O233": -1.33}, "their_changes_from_the_clean_stack": {"O166": 0.08, "O219": 0.04, "O217": 0.03, "O213": 0.02, "O165": 0.03, "O233": 0.03}, "spin_on_the_near_atoms_muB": 0.89, "shift_of_the_oxide's_bands_eV_by_distance_from_that_interface": {"5 Å": 0.0, "8 Å": 0.01, "11 Å": 0.01, "15 Å": 0.01, "19 Å": 0.0}}, "r²SCAN": {"oxide_edges_nearest_the_defect_in_the_clean_stack_eV": {"valence": -3.36}, "those_edges_as_the_layer_of_defects_shifts_them_eV": {"valence": -3.36}, "peaks_that_it_adds_in_that_gap": [{"eV": -0.63, "state": "filled", "states_on_the_near_atoms": 0.8, "mostly_on": ["Nb312"]}, {"eV": 0.83, "state": "empty", "states_on_the_near_atoms": 1.7, "mostly_on": ["Nb312"]}], "bader_electrons_gained_by_the_electrode": -0.03, "bader_charges": {"Nb312": 2.45, "O166": -1.26, "O219": -1.28, "O213": -1.37, "O165": -1.34, "O233": -1.31}, "their_changes_from_the_clean_stack": {"O166": 0.07, "O219": 0.04, "O217": 0.03, "O213": 0.02, "O165": 0.03, "O233": 0.03}, "spin_on_the_near_atoms_muB": 0.87, "shift_of_the_oxide's_bands_eV_by_distance_from_that_interface": {"5 Å": 0.0, "8 Å": 0.0, "11 Å": 0.01, "15 Å": 0.01, "19 Å": 0.0}}, "PBEsol": {"oxide_edges_nearest_the_defect_in_the_clean_stack_eV": {"valence": -2.93}, "those_edges_as_the_layer_of_defects_shifts_them_eV": {"valence": -2.95, "conduction": 0.94}, "peaks_that_it_adds_in_that_gap": [{"eV": -0.26, "state": "filled", "states_on_the_near_atoms": 0.8, "mostly_on": ["Nb312"]}, {"eV": 0.8, "state": "empty", "states_on_the_near_atoms": 1.5, "mostly_on": ["Nb312", "O166"]}], "bader_electrons_gained_by_the_electrode": 0.0, "bader_charges": {"Nb312": 2.36, "O166": -1.19, "O219": -1.22, "O217": -1.29, "O213": -1.31, "O165": -1.28, "O233": -1.25}, "their_changes_from_the_clean_stack": {"O166": 0.07, "O219": 0.04, "O217": 0.03, "O213": 0.02, "O165": 0.03, "O233": 0.03}, "spin_on_the_near_atoms_muB": 0.71, "shift_of_the_oxide's_bands_eV_by_distance_from_that_interface": {"5 Å": -0.02, "8 Å": -0.02, "11 Å": -0.01, "15 Å": -0.01, "19 Å": -0.01}}}, "run_times": ["search of the defect's forms with the learned potential PET-MAD (311 atoms): 272 s on 16 vCPUs (AMD EPYC).", "relaxation with r²SCAN, 4 runs (311 atoms): 142 to 1,785 s each on 16 vCPUs (AMD EPYC, AMD EPYC 9755, Intel Xeon 6975P-C).", "single point with r²SCAN, 4 runs (311 atoms): 472 to 2,032 s each on 32 vCPUs (AMD EPYC, AMD EPYC 9755).", "relaxations with a learned potential, and not DFT (311 atoms): 8 s on one shared H100.", "relaxation with r²SCAN (311 atoms): 739 s on 32 vCPUs (AMD EPYC).", "single point with r²SCAN (311 atoms): 1,525 s on 60 vCPUs (Intel Xeon).", "single point with HSE06, 2 runs (311 atoms): 339 to 356 s each on one H100.", "run in the DFT code that needed a larger machine (311 atoms): 1,728 s on 60 vCPUs (AMD EPYC).", "single point with LAK, 2 runs (311 atoms): 738 to 2,252 s each on 32 vCPUs (AMD EPYC, AMD EPYC 9755).", "single point with PBEsol, 2 runs (311 atoms): 500 to 2,002 s each on 32 vCPUs (AMD EPYC, AMD EPYC 9755)."]}